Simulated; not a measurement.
{"reaction": "BH3(SMe2) → BH3 + Me2S", "what": "Loss of SMe2 from (dimethyl sulfide)trihydridoboron as a neutral molecule, in the gas", "ligands": {"SMe2": "dimethyl sulfide"}, "about": "Each species is calculated as one uncharged molecule in vacuum, in its lowest form found, whatever its form in a real solid, liquid or vapour. Molecules are chosen to fill series, and some have never been made.", "series": ["Loss of SMe2 from MH3(SMe2) as a neutral molecule, in the gas", "Loss of L from BH3L as a neutral molecule, in the gas", "Loss of SMe2 from B(SMe2)Z3 as a neutral molecule, in the gas"], "method": {"program": "The DFT code, in Gaussian basis sets, with all electrons and scalar relativity (X2C).", "structures": "Shapes, conformers and spins were searched with the learned potential OrbMol-v2. The lowest few of each spin were then relaxed in PBE0-D3(BJ), which also gave the harmonic vibrations. That used x2c-TZVPPall on C and H, and the energies' basis on other atoms.", "energies": "Single points on those structures, each with a search for lower electronic states, in x2c-TZVPPall (quadruple zeta from K on) with added diffuse functions, and with no counterpoise correction. Open shells are unrestricted, and so is a singlet where that lowers it. Each species has the spin that is lowest in ωB97M-V, which is the main method. ωB97M(2) is a double hybrid.", "CCSD(T)": "On restricted Hartree–Fock orbitals, in x2c-TZVPPall, plus MP2's change on going to x2c-QZVPPall with added diffuse functions. Hf to Hg instead have cc-pwCVTZ-PP and cc-pwCVQZ-PP, with core potentials. The valence is correlated, with any shells just under it, and the rest is frozen. It isn't extrapolated to a complete basis.", "thermal_terms": "An ideal gas at 1 bar, of rigid rotors with PBE0-D3(BJ)'s unscaled harmonic vibrations. The entropy of modes under about 100 cm⁻¹ is damped by Grimme's formula. Only one conformer counts, so entropies and free energies of floppy molecules are rough. All the methods share these terms, and the spin–orbit shift.", "charges_and_bond_orders": "Intrinsic charges and spin populations come from the DFT code's own form of intrinsic atomic orbitals, and bond orders are Wiberg–Mayer indices in similar orbitals.", "spin_orbit_coupling": "Only degenerate radicals' first-order lowering is counted, from their PBE0 orbitals, or for a free atom from the DFT code's built-in PBE atom."}, "check_against_measurements": "On 25 measured binding enthalpies of neutral ligands (mostly CO on transition metals, and amines and ethers on group 13), ωB97M-V is off by a mean of 13 kJ/mol (12%), and misses the marks that were set beforehand. Its changes between like molecules are 52% off, and 23 of the 27 clear ones have the right sign. The other methods' mean errors are PBE0-D3(BJ) 14% (a miss), r²SCAN-D4 17% (a miss), ωB97M(2) 27% (a miss), CCSD(T) 9.9% on 18. CCSD(T)'s leaves out 2 cases with a free Cu atom or opposed spins, withheld by a rule made after this check showed that such values can be far off.", "check_of_the_search": "Of 139 random reactions that were searched again, with 2.5 times the effort and other random starts, 0 of 263 species and 2 of 32 saddles came out over 4 kJ/mol lower. The largest fall in a barrier was 41 kJ/mol (13%). The reaction enthalpies moved by a mean of 0.1 kJ/mol (0.04%). That leaves out 1 whose repeat hadn't ended.", "products_less_reactants": {"enthalpy_at_298_K_kJ_per_mol": {"ωB97M-V": 107.7, "PBE0-D3(BJ)": 126.2, "r²SCAN-D4": 124.8, "ωB97M(2)": 108.0, "CCSD(T)": 103.0}, "agreement": "The 5 values agree on its sign. They span 23 kJ/mol, or 21% of ωB97M-V's.", "its_parts_kJ_per_mol": {"ωB97M-V electronic energy": 117.1, "spin–orbit shift": 0.0, "PBE0-D3(BJ) zero-point energy": -14.2, "heating to 298 K": 4.8}, "PBE0-D3(BJ)_entropy_at_298_K_J_per_mol_K": 143, "ωB97M-V_Gibbs_energy_at_1_bar_kJ_per_mol": {"298 K": 65, "500 K": 36, "700 K": 8}, "D3(BJ)_dispersion's_part_of_PBE0's_value_kJ_per_mol": 8.8}, "the_broken_bond_in_PBE0-D3(BJ)": {"ligand": "SMe2", "distances_Å": {"B–S": 1.924}, "bond_order": 0.86, "relaxed_force_constant_N_per_m": 149, "ligand's_intrinsic_charge_e": 0.57, "ligand's_Bader_charge_e": 0.09, "electronic_energy_to_part_the_unrelaxed_fragments_kJ_per_mol": 183, "their_relaxation_afterwards_kJ_per_mol": {"the rest": -46, "the ligand": -1}}, "ceilings_on_the_rate": {"method": "A rough ceiling, as no path was searched: the equilibrium constant, times the rate at which the two products would rejoin if every collision of hard spheres 5 Å across did so, and at most kT/h. A barrier to rejoining, a change of spin or the need to line up makes the real rate lower, perhaps by powers of ten. It's the forward rate alone, in the high-pressure limit, so a small molecule at a reactor's pressure can be far slower, and a surface far faster. The rates aren't checked against measurements, and an error of 10 kJ/mol changes one 8-fold at 300 °C. The methods share their entropies, whose error can be tenfold too, and isn't in the spread.", "200 °C": {"log10_of_the_rate_per_s": {"ωB97M-V": 5.6, "PBE0-D3(BJ)": 3.6, "r²SCAN-D4": 3.8, "ωB97M(2)": 5.6, "CCSD(T)": 6.2}, "spread_across_methods_in_powers_of_ten": 2.6, "in_ωB97M-V": {"set_by": "the products' parting", "ΔH_kJ_per_mol": 107, "log10_of_the_prefactor_of_exp(−ΔH/RT)_per_s": 17.4}}, "300 °C": {"log10_of_the_rate_per_s": {"ωB97M-V": 7.7, "PBE0-D3(BJ)": 6.0, "r²SCAN-D4": 6.1, "ωB97M(2)": 7.6, "CCSD(T)": 8.1}, "spread_across_methods_in_powers_of_ten": 2.1, "in_ωB97M-V": {"set_by": "the products' parting", "ΔH_kJ_per_mol": 106, "log10_of_the_prefactor_of_exp(−ΔH/RT)_per_s": 17.3}}, "400 °C": {"log10_of_the_rate_per_s": {"ωB97M-V": 9.1, "PBE0-D3(BJ)": 7.6, "r²SCAN-D4": 7.7, "ωB97M(2)": 9.0, "CCSD(T)": 9.4}, "spread_across_methods_in_powers_of_ten": 1.8, "in_ωB97M-V": {"set_by": "the products' parting", "ΔH_kJ_per_mol": 105, "log10_of_the_prefactor_of_exp(−ΔH/RT)_per_s": 17.2}}}, "species": [{"species": "BH3(SMe2)", "name": "(dimethyl sulfide)trihydridoboron", "formula": "C2H9BS", "spin": "singlet", "starts_relaxed": {"by the learned potential": 32, "by DFT, until clearly higher": 1}, "in_PBE0-D3(BJ)": {"bonds_to_the_centre": [{"ligand": "H", "count": 3, "distances_Å": {"B–H": 1.209}, "bond_order": 0.97, "relaxed_force_constant_N_per_m": 338, "ligand's_intrinsic_charge_e": 0.01}, {"ligand": "SMe2", "count": 1, "distances_Å": {"B–S": 1.924}, "bond_order": 0.86, "relaxed_force_constant_N_per_m": 149, "ligand's_intrinsic_charge_e": 0.57}], "angles_degrees": {"H–B–H": [114, 115], "H–B–S": [103, 105]}, "centre's_charge_e": {"intrinsic": -0.58, "Bader": 1.74}, "dipole_moment_D": 4.6, "highest_filled_level_eV": -7.82, "orbital_gap_eV": 7.46, "zero_point_energy_kJ_per_mol": 281.6, "entropy_at_298_K_J_per_mol_K": 328, "strongest_harmonic_infrared_bands_[cm⁻¹,km/mol]": [[1101, 108], [1465, 26], [2436, 53], [2517, 147], [2529, 125]], "atoms_Å": "B 0.000 0.000 0.000; H -0.668 -0.657 0.764; H 1.180 0.052 0.269; H -0.249 -0.210 -1.164; C -0.095 2.185 1.925; S -0.654 1.789 0.272; C 0.474 2.790 -0.689; H -0.669 1.561 2.607; H -0.278 3.236 2.141; H 0.964 1.941 2.013; H 1.499 2.510 -0.446; H 0.276 2.567 -1.736; H 0.296 3.847 -0.496"}}, {"species": "BH3", "name": "borane", "formula": "H3B", "spin": "singlet", "starts_relaxed": {"by the learned potential": 16, "by DFT, until clearly higher": 3}, "in_PBE0-D3(BJ)": {"bonds_to_the_centre": [{"ligand": "H", "count": 3, "distances_Å": {"B–H": 1.193}, "bond_order": 1.0, "relaxed_force_constant_N_per_m": 381, "ligand's_intrinsic_charge_e": 0.03}], "angles_degrees": {"H–B–H": [120]}, "centre's_charge_e": {"intrinsic": -0.08, "Bader": 1.89}, "dipole_moment_D": 0.0, "highest_filled_level_eV": -9.92, "orbital_gap_eV": 7.94, "zero_point_energy_kJ_per_mol": 68.6, "entropy_at_298_K_J_per_mol_K": 188, "strongest_harmonic_infrared_bands_[cm⁻¹,km/mol]": [[1148, 78], [1192, 23], [2695, 246]], "atoms_Å": "B 0.000 0.000 0.000; H 0.316 -0.720 -0.897; H -0.012 1.182 -0.160; H -0.305 -0.462 1.056"}}, {"species": "Me2S", "name": "dimethyl sulfide", "formula": "C2H6S", "smiles": "CSC", "spin": "singlet"}], "run_times": ["search over shapes, conformers and spins, with the learned potential OrbMol-v2, 3 runs (4 to 13 atoms): 13 to 45 s each on 4 vCPUs (AMD EPYC, Intel Xeon).", "PBE0-D3(BJ) relaxations and vibrations, in the DFT code, 3 runs (4 to 13 atoms): 7 to 70 s each on 4 vCPUs (AMD EPYC).", "single points in four functionals, with PBE0's charges and bond orders, in the DFT code, 3 runs (4 to 13 atoms): 12 to 72 s each on 4 vCPUs (AMD EPYC).", "CCSD(T) in a triple-zeta basis, and MP2 in a quadruple-zeta one, in the DFT code (13 atoms): 27 s on 16 vCPUs (AMD EPYC).", "CCSD(T) in a triple-zeta basis, and MP2 in a quadruple-zeta one, in the DFT code (4 atoms): 3 s on 4 vCPUs (AMD EPYC).", "CCSD(T) in a triple-zeta basis, and MP2 in a quadruple-zeta one, in the DFT code (9 atoms): 10 s on 8 vCPUs (AMD EPYC).", "PBE0-D3(BJ) single points of the two unrelaxed fragments, in the DFT code (4 atoms): 10 s on 4 vCPUs (AMD EPYC)."]}